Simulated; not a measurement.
{"series": "Dopants on 1.56% of the P sites of InP (3.1×10²⁰ cm⁻³)", "what_changes": "the dopant", "about": "These values are gathered from the members' own records, and the series may have further members that aren't given here. A pair of members is compared in the methods that have both. The methods disagree on it if two put it in opposite orders, each by more than any stated margin, and it's otherwise too close to tell if one is within that margin. Signs are counted likewise. A percentage is null where the mean size is within the margin. Agreement between methods doesn't show that they're right.", "quantities": [{"quantity": "free electrons for each dopant, with holes negative", "methods_and_checks": ["Plane-wave PAW calculations in VASP 6.6.1 (our patched build) of ordered supercells with the undoped lattice, on r²SCAN's structures (with rVV10 in a layered host), with no spin–orbit coupling. Our own script unfolds their bands onto the host's."], "agreement": {"margin": 0.15, "all methods": {"on_each_pair's_order": {"agree": 26, "disagree": 0, "too_close_to_tell": 10}}, "r²SCAN against LAK": {"on_each_pair's_order": {"agree": 26, "disagree": 0, "too_close_to_tell": 10}, "mean_difference": 0.0, "mean_absolute_difference_as_percent_of_the_mean_size": 0.0}, "TASK against LAK": {"on_each_pair's_order": {"agree": 26, "disagree": 0, "too_close_to_tell": 10}, "mean_difference": 0.0, "mean_absolute_difference_as_percent_of_the_mean_size": 0.0}}}, {"quantity": "the change in the gap between the host's band edges, at the undoped lattice, in eV", "methods_and_checks": ["Plane-wave PAW calculations in VASP 6.6.1 (our patched build) of ordered supercells with the undoped lattice, on r²SCAN's structures (with rVV10 in a layered host), with no spin–orbit coupling. Our own script unfolds their bands onto the host's. None of these functionals has the carriers' dynamical screening, which narrows a real doped crystal's gap, and only the hybrid has part of their exchange. The gap's narrowing by carriers missed our check: for Si in β-Ga₂O₃ and Zn in GaAs, HSE06 gave only about 12% of that inferred from measurements, and the meta-GGAs about 5%. For 11 isovalent dopants in tetrahedral hosts and In₂O₃, HSE06's change of gap, with the lattice free, always had the measured sign, and a median error of 0.02 eV, or 18% (15 to 34% in the meta-GGAs). It missed our check on the differences between one host's dopants. The array's shape matters. For 147 dopants in two shapes of cell, scaled to one concentration, r²SCAN's change of gap differed by a median of 0.012 eV (28% of it), and for one in ten by over 0.04 eV, or more than its own size. The edges are the host's own, at Γ and at Γ, and each is the mean of any states that the dopant splits, at one k-point of the cell. Its own states, a split-off one or another valley may lie further into the gap."], "agreement": {"margin": 0.01, "all methods": {"on_each_pair's_order": {"agree": 31, "disagree": 0, "too_close_to_tell": 5}}, "TASK against r²SCAN": {"on_each_pair's_order": {"agree": 31, "disagree": 0, "too_close_to_tell": 5}, "mean_difference": -0.0257, "mean_absolute_difference_as_percent_of_the_mean_size": 41.8}, "LAK against r²SCAN": {"on_each_pair's_order": {"agree": 33, "disagree": 0, "too_close_to_tell": 3}, "mean_difference": -0.0191, "mean_absolute_difference_as_percent_of_the_mean_size": 31.2}}}, {"quantity": "the change in the gap once the lattice is free, in eV", "methods_and_checks": ["Plane-wave PAW calculations in VASP 6.6.1 (our patched build) of ordered supercells with the undoped lattice, on r²SCAN's structures (with rVV10 in a layered host), with no spin–orbit coupling. Our own script unfolds their bands onto the host's. None of these functionals has the carriers' dynamical screening, which narrows a real doped crystal's gap, and only the hybrid has part of their exchange. The gap's narrowing by carriers missed our check: for Si in β-Ga₂O₃ and Zn in GaAs, HSE06 gave only about 12% of that inferred from measurements, and the meta-GGAs about 5%. For 11 isovalent dopants in tetrahedral hosts and In₂O₃, HSE06's change of gap, with the lattice free, always had the measured sign, and a median error of 0.02 eV, or 18% (15 to 34% in the meta-GGAs). It missed our check on the differences between one host's dopants. The array's shape matters. For 147 dopants in two shapes of cell, scaled to one concentration, r²SCAN's change of gap differed by a median of 0.012 eV (28% of it), and for one in ten by over 0.04 eV, or more than its own size. The edges are the host's own, at Γ and at Γ, and each is the mean of any states that the dopant splits, at one k-point of the cell. Its own states, a split-off one or another valley may lie further into the gap. To that is added the undoped host's change of gap, in r²SCAN, under the strain that would free the doped cell."], "agreement": {"margin": 0.01, "all methods": {"on_each_pair's_order": {"agree": 14, "disagree": 0, "too_close_to_tell": 1}}, "TASK against r²SCAN": {"on_each_pair's_order": {"agree": 14, "disagree": 0, "too_close_to_tell": 1}, "mean_difference": -0.0328, "mean_absolute_difference_as_percent_of_the_mean_size": 40.2}, "LAK against r²SCAN": {"on_each_pair's_order": {"agree": 14, "disagree": 0, "too_close_to_tell": 1}, "mean_difference": -0.0258, "mean_absolute_difference_as_percent_of_the_mean_size": 31.6}}}, {"quantity": "the Fermi level's depth into the valence band, in eV", "methods_and_checks": ["Plane-wave PAW calculations in VASP 6.6.1 (our patched build) of ordered supercells with the undoped lattice, on r²SCAN's structures (with rVV10 in a layered host), with no spin–orbit coupling. Our own script unfolds their bands onto the host's. The rise of the absorption edge, or of the Fermi level over the valence edge, missed our check: for 10 donors in oxides and GaN, HSE06's was always above the measured one, by a median of 0.24 eV, or 82%, and the meta-GGAs' by 0.23 to 0.29 eV. It had the right order in 39 of the 41 pairs of one lab's samples that differ by over 0.05 eV. Between two shapes of cell, for 120 donors and acceptors in r²SCAN, the dopant's effect on the Fermi level differed by a median of 0.006 eV (2% of its depth), and for one in ten by over 0.04 eV (9%). Its effect on the mass differed by under 4% of the mass for nine in ten."], "agreement": {"margin": 0.03, "all methods": {"on_each_pair's_order": {"agree": 0, "disagree": 0, "too_close_to_tell": 1}}, "TASK against r²SCAN": {"on_each_pair's_order": {"agree": 0, "disagree": 0, "too_close_to_tell": 1}, "mean_difference": 0.003, "mean_absolute_difference_as_percent_of_the_mean_size": 2.8}, "LAK against r²SCAN": {"on_each_pair's_order": {"agree": 0, "disagree": 0, "too_close_to_tell": 1}, "mean_difference": -0.0085, "mean_absolute_difference_as_percent_of_the_mean_size": 8.0}}}, {"quantity": "the holes' optical mass, in free electron masses", "methods_and_checks": ["Plane-wave PAW calculations in VASP 6.6.1 (our patched build) of ordered supercells with the undoped lattice, on r²SCAN's structures (with rVV10 in a layered host), with no spin–orbit coupling. Our own script unfolds their bands onto the host's. The masses missed our check against measured plasma energies: for 10 pairs of host and dopant, HSE06's median error was 32%, and the meta-GGAs' 19 to 34%. In HSE06, Mo in In₂O₃ got no mass, and counts as a miss. P in Ge was within 1%, Sn in In₂O₃ about 10% too light, C in GaAs 45% too heavy, and Nb in SrTiO₃ 65% too light. Two labs' masses for Al in ZnO themselves differ by a factor of 1.8. Between two shapes of cell, for 120 donors and acceptors in r²SCAN, the dopant's effect on the Fermi level differed by a median of 0.006 eV (2% of its depth), and for one in ten by over 0.04 eV (9%). Its effect on the mass differed by under 4% of the mass for nine in ten."], "agreement": {"margin": 0.04, "all methods": {"on_each_pair's_order": {"agree": 1, "disagree": 0}}, "TASK against r²SCAN": {"on_each_pair's_order": {"agree": 1, "disagree": 0}, "mean_difference": -0.006, "mean_absolute_difference_as_percent_of_the_mean_size": 1.2}, "LAK against r²SCAN": {"on_each_pair's_order": {"agree": 1, "disagree": 0}, "mean_difference": 0.056, "mean_absolute_difference_as_percent_of_the_mean_size": 10.9}}}, {"quantity": "the holes' optical mass over that of the undoped host's rigid bands with as many, less one, in %"}, {"quantity": "the rise of the vertical absorption edge with holes, at the undoped lattice, in eV", "methods_and_checks": ["Plane-wave PAW calculations in VASP 6.6.1 (our patched build) of ordered supercells with the undoped lattice, on r²SCAN's structures (with rVV10 in a layered host), with no spin–orbit coupling. Our own script unfolds their bands onto the host's. None of these functionals has the carriers' dynamical screening, which narrows a real doped crystal's gap, and only the hybrid has part of their exchange. The rise of the absorption edge, or of the Fermi level over the valence edge, missed our check: for 10 donors in oxides and GaN, HSE06's was always above the measured one, by a median of 0.24 eV, or 82%, and the meta-GGAs' by 0.23 to 0.29 eV. It had the right order in 39 of the 41 pairs of one lab's samples that differ by over 0.05 eV."], "agreement": {"margin": 0.03, "all methods": {"on_each_pair's_order": {"agree": 0, "disagree": 0, "too_close_to_tell": 1}}, "TASK against r²SCAN": {"on_each_pair's_order": {"agree": 0, "disagree": 0, "too_close_to_tell": 1}, "mean_difference": -0.022, "mean_absolute_difference_as_percent_of_the_mean_size": 16.0}, "LAK against r²SCAN": {"on_each_pair's_order": {"agree": 0, "disagree": 0, "too_close_to_tell": 1}, "mean_difference": -0.031, "mean_absolute_difference_as_percent_of_the_mean_size": 22.5}}}, {"quantity": "the lattice's mean linear strain over the dopants' density, in Å³", "methods_and_checks": ["r²SCAN in VASP 6.6.1 (our patched build): the stress of an ordered supercell, relaxed at the undoped lattice, over the host's stiffness. Against measured lattices, for 17 dopants in Si, Ge, diamond, GaAs, GaSb and two oxides, the median error in the strain over the dopants' density was 0.25 Å³, or 9%, with every sign right, which passed our check. In those oxides, Nb's in SrTiO₃ was 1% too large, and Sn's in In₂O₃ 37% too small. It has no layered host."]}, {"quantity": "the gap between the cell's own filled and empty bands, at the undoped lattice, in eV", "methods_and_checks": ["Plane-wave PAW calculations in VASP 6.6.1 (our patched build) of ordered supercells with the undoped lattice, on r²SCAN's structures (with rVV10 in a layered host), with no spin–orbit coupling. Our own script unfolds their bands onto the host's. It's over the k-points that were run, and counts the dopant's own bands. It's negative where they overlap, and isn't given where the carriers are clearly free or a band is partly filled. "], "agreement": {"margin": 0.01, "all methods": {"on_each_pair's_order": {"agree": 6, "disagree": 0}}, "r²SCAN against TASK": {"on_each_pair's_order": {"agree": 6, "disagree": 0}, "mean_difference": -0.702, "mean_absolute_difference_as_percent_of_the_mean_size": 41.6}, "LAK against TASK": {"on_each_pair's_order": {"agree": 6, "disagree": 0}, "mean_difference": -0.212, "mean_absolute_difference_as_percent_of_the_mean_size": 12.6}}}, {"quantity": "the Fermi level's depth into the conduction band, in eV", "methods_and_checks": ["Plane-wave PAW calculations in VASP 6.6.1 (our patched build) of ordered supercells with the undoped lattice, on r²SCAN's structures (with rVV10 in a layered host), with no spin–orbit coupling. Our own script unfolds their bands onto the host's. The rise of the absorption edge, or of the Fermi level over the valence edge, missed our check: for 10 donors in oxides and GaN, HSE06's was always above the measured one, by a median of 0.24 eV, or 82%, and the meta-GGAs' by 0.23 to 0.29 eV. It had the right order in 39 of the 41 pairs of one lab's samples that differ by over 0.05 eV. Between two shapes of cell, for 120 donors and acceptors in r²SCAN, the dopant's effect on the Fermi level differed by a median of 0.006 eV (2% of its depth), and for one in ten by over 0.04 eV (9%). Its effect on the mass differed by under 4% of the mass for nine in ten."], "agreement": {"margin": 0.03, "all methods": {"on_each_pair's_order": {"agree": 1, "disagree": 0, "too_close_to_tell": 2}}, "TASK against r²SCAN": {"on_each_pair's_order": {"agree": 1, "disagree": 0, "too_close_to_tell": 2}, "mean_difference": -0.171, "mean_absolute_difference_as_percent_of_the_mean_size": 20.7}, "LAK against r²SCAN": {"on_each_pair's_order": {"agree": 1, "disagree": 0, "too_close_to_tell": 2}, "mean_difference": -0.088, "mean_absolute_difference_as_percent_of_the_mean_size": 10.6}}}, {"quantity": "the electrons' optical mass, in free electron masses", "methods_and_checks": ["Plane-wave PAW calculations in VASP 6.6.1 (our patched build) of ordered supercells with the undoped lattice, on r²SCAN's structures (with rVV10 in a layered host), with no spin–orbit coupling. Our own script unfolds their bands onto the host's. The masses missed our check against measured plasma energies: for 10 pairs of host and dopant, HSE06's median error was 32%, and the meta-GGAs' 19 to 34%. In HSE06, Mo in In₂O₃ got no mass, and counts as a miss. P in Ge was within 1%, Sn in In₂O₃ about 10% too light, C in GaAs 45% too heavy, and Nb in SrTiO₃ 65% too light. Two labs' masses for Al in ZnO themselves differ by a factor of 1.8. Between two shapes of cell, for 120 donors and acceptors in r²SCAN, the dopant's effect on the Fermi level differed by a median of 0.006 eV (2% of its depth), and for one in ten by over 0.04 eV (9%). Its effect on the mass differed by under 4% of the mass for nine in ten."], "agreement": {"margin": 0.02, "all methods": {"on_each_pair's_order": {"agree": 0, "disagree": 0, "too_close_to_tell": 3}}, "TASK against r²SCAN": {"on_each_pair's_order": {"agree": 0, "disagree": 0, "too_close_to_tell": 3}, "mean_difference": 0.00433, "mean_absolute_difference_as_percent_of_the_mean_size": 2.7}, "LAK against r²SCAN": {"on_each_pair's_order": {"agree": 0, "disagree": 0, "too_close_to_tell": 3}, "mean_difference": 0.019, "mean_absolute_difference_as_percent_of_the_mean_size": 7.3}}}, {"quantity": "the electrons' optical mass over that of the undoped host's rigid bands with as many, less one, in %"}, {"quantity": "the rise of the vertical absorption edge with electrons, at the undoped lattice, in eV", "methods_and_checks": ["Plane-wave PAW calculations in VASP 6.6.1 (our patched build) of ordered supercells with the undoped lattice, on r²SCAN's structures (with rVV10 in a layered host), with no spin–orbit coupling. Our own script unfolds their bands onto the host's. None of these functionals has the carriers' dynamical screening, which narrows a real doped crystal's gap, and only the hybrid has part of their exchange. The rise of the absorption edge, or of the Fermi level over the valence edge, missed our check: for 10 donors in oxides and GaN, HSE06's was always above the measured one, by a median of 0.24 eV, or 82%, and the meta-GGAs' by 0.23 to 0.29 eV. It had the right order in 39 of the 41 pairs of one lab's samples that differ by over 0.05 eV."], "agreement": {"margin": 0.03, "all methods": {"on_each_pair's_order": {"agree": 0, "disagree": 0, "too_close_to_tell": 3}}, "TASK against r²SCAN": {"on_each_pair's_order": {"agree": 0, "disagree": 0, "too_close_to_tell": 3}, "mean_difference": -0.185, "mean_absolute_difference_as_percent_of_the_mean_size": 21.3}, "LAK against r²SCAN": {"on_each_pair's_order": {"agree": 0, "disagree": 0, "too_close_to_tell": 3}, "mean_difference": -0.0943, "mean_absolute_difference_as_percent_of_the_mean_size": 10.9}}}, {"quantity": "the scattering potential for electrons, in eV Å³", "methods_and_checks": ["Plane-wave PAW calculations in VASP 6.6.1 (our patched build) of ordered supercells with the undoped lattice, on r²SCAN's structures (with rVV10 in a layered host), with no spin–orbit coupling. Our own script unfolds their bands onto the host's. The array folds host states near the conduction edge onto each other, and the dopant's self-consistent potential mixes them. The scattering potential is the root-mean-square matrix element between those that first become nearly level, about 0.88 eV from the edge and 0.93 Å⁻¹ apart, times the cell's volume. Where a second band is nearly level at the same wavevector, the mean includes the element with it too, which may be zero by symmetry. In the Born approximation the rate of scattering between them goes as its square. It isn't a mobility, and says nothing of scattering between other states. It's left out where the dopant mixes them strongly with further levels. It hasn't been checked against measurements."], "agreement": {"margin": 10.0, "all methods": {"on_each_pair's_order": {"agree": 12, "disagree": 0, "too_close_to_tell": 3}}, "TASK against r²SCAN": {"on_each_pair's_order": {"agree": 12, "disagree": 0, "too_close_to_tell": 3}, "mean_difference": 6.5, "mean_absolute_difference_as_percent_of_the_mean_size": 11.0}, "LAK against r²SCAN": {"on_each_pair's_order": {"agree": 12, "disagree": 0, "too_close_to_tell": 3}, "mean_difference": 5.67, "mean_absolute_difference_as_percent_of_the_mean_size": 15.2}}}]}